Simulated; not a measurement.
{"formula": "SrRuO4", "space_group": "I4_1/amd", "property": "refractive index and optical absorption", "method": {"name": "r²SCAN by independent particles, moved to HSE06's gap, without excitons, local fields, phonons or spin–orbit coupling", "program": "dft", "known_error": "We have no test on magnets, and in our tests on 54 other crystals with direct gaps over 1.2 eV, it missed the refractive index measured below the gap by 3% on average."}, "notes": ["The onsets share the error of HSE06's gap. In our one test on a magnet of a 4d or 5d metal HSE06's gap was about 2 eV wider than the measured one, and in 44 magnetic insulators of 3d metals it missed by 0.7 eV on average.", "Coordinates of k are in the reciprocal axes of the conventional cell.", "The remaining notes are on the crystal's structure and ground state.", "r²SCAN can choose the wrong magnetic order, or give one to a crystal that really has none."], "caution": "Some of these results are doubtful; see the notes after them.", "structure": {"origin_choice": 2, "cell": {"a": 7.677, "c": 6.76}, "sites": [["Sr", "4a", 0, 0.75, 0.125], ["Ru", "4b", 0, 0.25, 0.375], ["O", "16h", 0, 0.0707, 0.2106]], "relaxed_in": "r²SCAN", "starting_structure": "a calculated one from the Alexandria database"}, "values": {"refractive_index_at_long_wavelengths": 2.02, "electronic_permittivity": 4.08, "refractive_index_at_589_nm": 2.14, "refractive_index_at_589_nm_by_polarisation": {"across c": 2.09, "along c": 2.24}, "birefringence_at_long_wavelengths": 0.141, "birefringence_at_589_nm": 0.151, "abbe_number": null, "onset_of_direct_absorption_at_1_per_μm_eV": 2.67, "onset_above_band_gap_eV": 0.18, "onset_of_direct_absorption_at_10_per_μm_eV": 2.77, "direct_absorption_at_589_nm_per_μm": 0, "efficiency_of_an_ideal_solar_cell_0.5_μm_thick_by_direct_absorption_percent": 7.6}, "ground_state": {"method": "r²SCAN", "program": "dft", "energy_above_hull_meV_per_atom": 28, "magnetic_order": "antiferromagnetic"}, "notes_on_the_results": {"notes": ["Every transition is moved up by 1.33 eV, which makes the least direct gap 2.64 eV, as in HSE06. The band gap in HSE06 is 2.49 eV, and without phonons nothing is absorbed between the two.", "The transition across r²SCAN's least direct gap, at the zone-boundary point k = (1, 0, 0), is forbidden or nearly so: its Kane energy 2|p|²/m is under 0.01 eV. No transition at that point up to 3.0 eV higher has a mean Kane energy of 1 eV.", "Some polarisation reaches 1 per μm at 2.66 eV, and at 2.76 eV all of them do, a spread of 0.10 eV. By axis, it is first reached at 2.66 eV across c and 2.76 eV along c.", "Up to 10 eV, the mean ε₂, smoothed, has 7 peaks, of which the lowest in energy and the most prominent are 2.7 at 2.8 eV, 5.8 at 5.0 eV, 5.2 at 6.7 eV and 4.8 at 7.4 eV.", "The mean index rises by 0.2080 from 656 to 486 nm, for an Abbe number of 5.5, which doesn't count, since the crystal absorbs at or near those wavelengths.", "Sunlight (AM1.5G) offers 6.4 mA/cm² above the band gap of 2.49 eV, of which a film 500 nm thick on a mirror, with no reflection at its front, absorbs 3.8 by direct transitions. With only the radiative loss of a perfect absorber with that gap, a film's efficiency would be 7.6%. That is as uncertain as the absorption near the edge.", "The shift exceeds the gap that it corrects, so the strength of the absorption near the edge is uncertain. Where that absorption is strong, the index is uncertain too, even at long wavelengths. In a magnet one shift for all transitions is crude, and those within an ion's own shell, which colour many such crystals, are missing.", "The remaining notes are on the crystal's structure and ground state.", "The crystal lies 28 meV per atom above another structure of this formula, one from our own calculations in space group I4_1/a.", "Without a U, the gap in r²SCAN of a compound with moments on an open d shell can be several times too narrow.", "The ground state leaves out spin–orbit coupling, which is strong on Ru, and can change or remove the moments, and with them the order and any gap."]}, "run_times": {"this_property": ["HSE06 single point with band energies (12 atoms, 32 k-points, bands at 1 k-point, spin-polarised): 33 s on 16 vCPUs (AMD EPYC).", "r²SCAN single point with independent-particle optics, 2 runs (12 atoms, 192 k-points, spin-polarised): 69 s (1 k-point for the optics, 37 empty bands) and 6.8 min (61 empty bands) on 4 vCPUs (AMD EPYC).", "Together these used 41 vCPU-minutes."]}}